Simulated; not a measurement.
{"formula": "Ba2ThI8", "space_group": "C2/m", "property": "electric field gradients and quadrupole couplings", "method": {"name": "r²SCAN+rVV10", "program": "dft", "known_error": "In our tests on 74 crystals, 83 quadrupole couplings of various elements lay typically 10% from the measured ones, and within 25% four times in five, though small ones can be far off."}, "notes": ["The gradients are for atoms at rest. Vzz is the tensor's principal value of largest size. A coupling is the size of eQVzz/h, for the isotope's tabulated quadrupole moment Q (Stone, IAEA, INDC(NDS)-0833, 2021). A site's number counts its element's sites in the structure's order.", "Spin–orbit coupling is left out, which can move the gradients at and beside Th and I. In our tests it moved some heavy elements' by next to nothing, and Bi's in Bi₂Se₃ by over half.", "We haven't compared a gradient at Th with measurement, so the known error doesn't cover it.", "The remaining notes are on the crystal's structure and ground state.", "The gap of a halide in r²SCAN+rVV10 is typically 25 to 35% too narrow, by our tests.", "With spin–orbit coupling a gap in r²SCAN+rVV10 is usually too narrow, so it needn't be nearer the real one than the gap without."], "caution": "Some of these results are doubtful; see the notes after them.", "structure": {"cell": {"a": 14.24, "b": 11.029, "c": 7.067, "beta": 109.64}, "sites": [["Ba", "4i", 0.3431, 0, 0.6108], ["Th", "2a", 0, 0, 0], ["I", "4i", 0.1252, 0, 0.7327], ["I", "4i", 0.4057, 0, 0.1784], ["I", "8j", 0.1474, 0.1927, 0.2481]], "relaxed_in": "r²SCAN+rVV10", "starting_structure": "a calculated one from the Alexandria database"}, "values": {"sites": {"Ba": {"Vzz_1e21_V_per_m2": -3.92, "asymmetry": 0.99, "isotope": "137Ba", "quadrupole_coupling_size_MHz": 22.4, "highest_NQR_line_MHz": 12.9}, "Th": {"Vzz_1e21_V_per_m2": -16.2, "asymmetry": 0.04, "isotope": "229Th", "quadrupole_coupling_size_MHz": 1215, "highest_NQR_line_MHz": 364}, "I1": {"Vzz_1e21_V_per_m2": 16.7, "asymmetry": 0.29, "Vzz_axis": "towards a neighbouring Th", "isotope": "127I", "quadrupole_coupling_size_MHz": 278, "highest_NQR_line_MHz": 82.2}, "I2": {"Vzz_1e21_V_per_m2": 9.91, "asymmetry": 0.87, "Vzz_axis": "at 81° to its shortest bond (to Ba)", "isotope": "127I", "quadrupole_coupling_size_MHz": 165, "highest_NQR_line_MHz": 44.5}, "I3": {"Vzz_1e21_V_per_m2": -16.0, "asymmetry": 0.87, "Vzz_axis": "at 88° to its shortest bond (to Th)", "isotope": "127I", "quadrupole_coupling_size_MHz": 266, "highest_NQR_line_MHz": 71.9}}}, "ground_state": {"method": "r²SCAN+rVV10", "program": "dft", "energy_above_hull_meV_per_atom": 72, "magnetic_order": "none"}, "notes_on_the_results": {"notes": ["By Löwdin's projections, I1's p orbital along the axis of Vzz holds 1.64 electrons, and the two across it 1.82 each on average; I2's p orbital along the axis of Vzz holds 1.77 electrons, and the two across it 1.84 each on average; I3's p orbital along the axis of Vzz holds 1.85 electrons, and the two across it 1.72 each on average. These counts move charge from anions to cations, so they compare only between sites with like neighbours, and to about 0.03 electron. In our tests an imbalance of under 0.2 electron followed the gradient poorly.", "Where the asymmetry is near 1, Vzz's sign and axis say little."]}, "run_times": {"this_property": ["r²SCAN+rVV10 single point with electric field gradients (11 atoms, 80 k-points): 20 s on 16 vCPUs (Intel Xeon).", "r²SCAN+rVV10 single point (11 atoms, 80 k-points): 20 s on 16 vCPUs (Intel Xeon).", "Together these used 11 vCPU-minutes."]}}